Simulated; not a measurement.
{"formula": "KTaO3", "space_group": "Pm-3m", "property": "lattice thermal conductivity", "of": {"temperature_K": 300}, "method": {"name": "harmonic phonons by finite displacements in r²SCAN", "program": "Our DFT code for the forces and phonopy 4.13 for the interpolation, with our own scripts for the force constants and sums", "known_error": "In our tests of r²SCAN, 11 of 136 crystals with a measured structure had an imaginary mode, and in 7 crystals whose lowest mode was at 20i to 73i cm⁻¹, VASP's lay within 9 cm⁻¹ of it."}, "notes": ["The values leave out spin–orbit coupling.", "The remaining notes are on the crystal's structure and ground state.", "The gap in r²SCAN is typically 20 to 30% too narrow, by our tests.", "With spin–orbit coupling a gap in r²SCAN is usually too narrow, so it needn't be nearer the real one than the gap without."], "caution": "Some of these results are doubtful; see the notes after them.", "values": {"conductivity_W_per_m_K": null}, "structure": {"cell": {"a": 3.99}, "sites": [["K", "1a", 0, 0, 0], ["Ta", "1b", 0.5, 0.5, 0.5], ["O", "3c", 0, 0.5, 0.5]], "relaxed_in": "r²SCAN", "starting_structure": "a measured one from the Crystallography Open Database"}, "measured": ["The measured thermal conductivity of the lattice is 13.1 W/(m K), at 300 K, by the flash method, on a single crystal (Tachibana et al., Applied Physics Express, 2024).", "Defects scatter too, so a real sample's value tends to lie below a perfect crystal's."], "ground_state": {"method": "r²SCAN", "program": "our DFT code", "energy_above_hull_meV_per_atom": 0, "magnetic_order": "none"}, "notes_on_the_results": {"notes": ["No conductivity was calculated, since the Boltzmann equation needs every phonon to be real.", "There are imaginary modes at 1 of the 6 wavevectors that were calculated. The lowest calculated mode is 20i cm⁻¹ at Γ. It has 70% of its kinetic energy on O and 27% on Ta. O moves furthest. So the crystal would probably distort at 0 K, unless zero-point motion prevents it. Heat can make such a structure stable, which harmonic phonons can't show.", "The remaining notes are on the crystal's structure and ground state.", "Learned potentials relaxed some other structures of this formula and put them higher, and DFT didn't calculate them, so one may still be lower."]}, "run_times": {"this_property": ["Our DFT code, r²SCAN single point, 10 runs: from 6 s (5 atoms, 256 k-points) to 20 s (10 atoms, 128 k-points) on 4 vCPUs (AMD EPYC), summing to 2.4 min.", "Our DFT code, r²SCAN single point, 6 runs (20 atoms, 64 k-points): 10 to 12 s each on 16 vCPUs (AMD EPYC), summing to 64 s.", "Our DFT code, r²SCAN DFPT permittivity and Born charges with their ground state (5 atoms, 128 k-points, further k-points of its own for the field's response): 5 s on 4 vCPUs (AMD EPYC 9R45).", "phonopy, phonon spectrum and thermal properties from given force constants (5 atoms): 1 s on 4 vCPUs (Intel Xeon).", "phonopy, phonon density of states from given force constants (5 atoms): 1 s on 4 vCPUs (Intel Xeon).", "Together these used 27 vCPU-minutes."]}}